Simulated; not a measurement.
{"formula": "SrZn3In9", "space_group": "C2/m", "property": "plasma frequency and Fermi velocity", "method": {"name": "r²SCAN", "program": "The DFT code and BoltzTraP2 26.3.1", "known_error": "In our tests on 28 metals, its plasma frequencies missed the measured ones by 13% in the median and were mostly too high, most of all in the magnets Fe and FeSn, at 1.7 and 2.6 times the measured."}, "notes": ["BoltzTraP2 interpolated the bands from 12194 irreducible k-points. The sums over the Fermi surface are at 300 K, without spin–orbit coupling. The plasma frequency is Drude's, unscreened. All electrons are taken to have one mean free path λ, which isn't calculated. Correlations that make electrons heavier are left out."], "structure": {"cell": {"a": 5.589, "b": 16.755, "c": 7.273, "beta": 110.87}, "sites": [["Sr", "2a", 0, 0, 0], ["Zn", "2d", 0, 0.5, 0.5], ["Zn", "4e", 0.25, 0.25, 0], ["In", "2c", 0, 0, 0.5], ["In", "8j", 0.0904, 0.3858, 0.2202], ["In", "8j", 0.1528, 0.1828, 0.3393]], "relaxed_in": "r²SCAN", "starting_structure": "a calculated one from the Alexandria database"}, "values": {"plasma_frequency_eV": 5.63, "rms_fermi_velocity_1e5_m_per_s": 8.81, "resistivity_times_mean_free_path_1e-16_ohm_m2": 14.8, "lowest_plasma_frequency_eV": 5.38, "highest_plasma_frequency_eV": 5.79, "resistivity_times_mean_free_path_along_best_axis_1e-16_ohm_m2": 14.0, "resistivity_times_mean_free_path_along_worst_axis_1e-16_ohm_m2": 15.7}, "ground_state": {"method": "r²SCAN", "program": "dft", "energy_above_hull_meV_per_atom": 86, "magnetic_order": "none"}, "notes_on_the_results": {"notes": ["The plasma frequency is 5.79 eV along a, 5.71 along b and 5.38 normal to the ab plane, with a root mean square of 5.63. On their own k-mesh, these sums have 0.38 states per eV and atom at the Fermi level.", "The resistivity times λ is 14.0 × 10⁻¹⁶ Ω m² along a, 14.8 along b and 15.7 normal to the ab plane, with a harmonic mean of 14.8."]}, "run_times": {"this_property": ["r²SCAN single point with band energies, 17 runs (13 atoms, 160 k-points): from 19 s (bands at 204 k-points) to 2.9 min (bands at 2,033 k-points) on 16 vCPUs, summing to 24 min.", "BoltzTraP2, band interpolation and Boltzmann transport, 4 runs (13 atoms): from 6 s (7 bands, 92 irreducible k-points) to 21 s (8 bands, 1,525 irreducible k-points) on 4 vCPUs (AMD EPYC), summing to 46 s.", "BoltzTraP2, band interpolation and Boltzmann transport, 2 runs (13 atoms, 8 bands): 42 s (4,140 irreducible k-points) and 8.2 min (12,194 irreducible k-points) on 32 vCPUs (Intel Xeon).", "Together these used 11 vCPU-hours."]}}